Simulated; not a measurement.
{"formula": "Sr2HgSb2", "space_group": "Cmc2_1", "property": "band gap", "method": {"name": "HSE06, without phonons or spin–orbit coupling, but for the values that name the coupling", "program": "dft", "known_error": "In our tests on 27 semiconductors to which it gave under 1 eV, HSE06 missed the measured gap by 0.2 eV on average."}, "notes": ["The change that spin–orbit coupling makes to the gap is from HSE06 made self-consistent with it.", "In our tests on 16 gaps under 4 eV, HSE06 with the coupling was 0.2 eV narrower than measured on average, and it can be 1 eV narrower in an ionic crystal.", "The remaining notes are on the crystal's structure and ground state.", "The ground state's two gaps alone don't show whether spin–orbit coupling has inverted the bands."], "caution": "Some of these results are doubtful; see the notes after them.", "structure": {"cell": {"a": 4.752, "b": 17.878, "c": 7.788}, "sites": [["Sr", "4a", 0, 0.0237, 0], ["Sr", "4a", 0, 0.2032, 0.3302], ["Hg", "4a", 0, 0.4076, 0.1634], ["Sb", "4a", 0, 0.1725, 0.7595], ["Sb", "4a", 0, 0.4308, 0.7828]], "relaxed_in": "r²SCAN+rVV10", "starting_structure": "a calculated one, made by putting other elements into a structure from the Materials Project or the Crystallography Open Database and relaxing it with the learned potential PET-OMat"}, "values": {"band_gap_eV": 0.64, "gap_type": "direct", "valence_top_at": "Γ", "conduction_bottom_at": "Γ", "least_direct_gap_eV": 0.64, "band_gap_with_spin_orbit_eV": 0.44, "least_direct_gap_with_spin_orbit_eV": 0.44}, "ground_state": {"method": "r²SCAN+rVV10", "program": "dft", "energy_above_hull_meV_per_atom": 7, "band_gap_eV": 0.4, "band_gap_with_spin_orbit_eV": 0.24, "magnetic_order": "none"}, "notes_on_the_results": {"notes": ["In so narrow a gap the coupling may have inverted the bands, which this calculation doesn't check.", "The remaining notes are on the crystal's structure and ground state.", "The crystal lies 7 meV per atom above another structure of this formula, one from Alexandria in space group Pbcm."]}, "run_times": {"this_property": ["HSE06 single point with band energies, 2 runs (10 atoms): 32 s (45 k-points, bands at 3 k-points) and 42 s (48 k-points, bands at 1 k-point) on 16 vCPUs (Intel Xeon).", "HSE06+SOC single point (10 atoms, 45 k-points): 5.3 min on 16 vCPUs (Intel Xeon).", "HSE06+SOC single point with band energies (10 atoms, 45 k-points, bands at 5 k-points): 4.9 min on 32 vCPUs (Intel Xeon).", "Together these used 4.4 vCPU-hours."]}}